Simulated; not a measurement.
{"formula": "Sr2ZnP2", "space_group": "Cmc2_1", "property": "point defect", "of": {"defect": "Li on Zn's site"}, "method": {"name": "r²SCAN+rVV10 supercell at one k-point, searched from several starting structures in PBEsol, corrected for its size, and set against HSE06's band edges", "program": "VASP 6.6.1, with our DFT code for the band edges and the permittivity, and pydefect 0.10.1 for the correction", "known_error": "Twenty-four acceptors' levels were 0.26 eV from measured ones on average, and mostly too deep; formation energies were 0.5 eV off for Schottky and Frenkel pairs, nearly all in halides, and a like calculation of neutral oxygen vacancies was 0.8 eV off."}, "notes": ["Charges from +1 to −1 were calculated, in a supercell of 50 atoms whose images lie 11.1 Å apart. There, at one mean-value k-point, away from Γ, VASP relaxed ten defect structures with PBEsol, and then, with r²SCAN+rVV10, the best at each charge that the defect held. A relaxation stops, often at its first step in the second functional, once it is predicted to gain under 4 meV more in the first or 8 meV in the second, and that gain is counted. One that runs out of steps may have up to 50 meV left. The size correction (after Kumagai and Oba) uses a static permittivity of 14.3 to 18.2 by axis.", "Only the nearest neighbours are listed, so longer bonds may be left out.", "The remaining notes are on the crystal's structure and ground state.", "The gap in r²SCAN+rVV10 is typically 20 to 30% too narrow, by our tests."], "caution": "Some of these results are doubtful; see the notes after them.", "structure": {"cell": {"a": 4.197, "b": 16.093, "c": 7.395}, "sites": [["Sr", "4a", 0, 0.0348, 0], ["Sr", "4a", 0, 0.2064, 0.3281], ["Zn", "4a", 0, 0.4054, 0.1412], ["P", "4a", 0, 0.165, 0.7215], ["P", "4a", 0, 0.4385, 0.7982]], "relaxed_in": "r²SCAN+rVV10", "starting_structure": "a calculated one from the Alexandria database"}, "values": {"host_band_gap_eV": 1.54, "stable_charges": [0, -1], "transition_levels": [{"charges": "0/-1", "above_valence_band_eV": 0.02, "below_conduction_band_eV": 1.52, "kind": "shallow acceptor"}], "formation_energy_with_fermi_level_at_valence_band_top_eV": {"0": 0.73, "-1": 0.75}, "formation_energy_with_fermi_level_in_mid_gap_eV": -0.02, "growth_for_these_energies": {"favours_the_defect": "most", "chemical_potentials_from_elements_at_0_K_eV": {"Li": -0.97, "Zn": -0.56}, "in_equilibrium_with": ["solid SrP from the Materials Project", "solid LiSrP from the Materials Project"]}}, "ground_state": {"method": "r²SCAN+rVV10", "program": "our DFT code", "energy_above_hull_meV_per_atom": 0, "magnetic_order": "none"}, "notes_on_the_results": {"notes": ["Aligned by the mean electrostatic potential, HSE06's valence-band top lies 0.28 eV below r²SCAN+rVV10's, and its conduction-band bottom 0.13 eV above r²SCAN+rVV10's, whose gap is 1.13 eV with the supercell's settings. Unless it is said below, a deep level stays put while those edges move, so its depth changes by that edge's shift.", "The level (0/−1) is shallow: no deeper state of its hole was found by a search that began in PBEsol, and a hydrogen-like model with a calculated band mass of 0.43 free-electron masses binds it by roughly 0.021 eV.", "At a charge of −1, it has 4 P at 2.54 to 2.86 Å, where Zn had 4 P at 2.46 to 2.77 Å.", "With the Fermi level at the valence-band top, the formation energy is 2.73 eV at a charge of +1. By these runs that charge is never stable, and in a larger cell the defect may not keep it.", "With the Fermi level less than 0.80 eV below the conduction-band bottom its energy is below zero, so it would form until it had pushed the Fermi level back."]}, "run_times": {"this_property": ["Our DFT code, r²SCAN single point, 2 runs (10 atoms): 15 s (160 k-points) and 18 s (48 k-points) on 4 vCPUs (AMD EPYC).", "Our DFT code, r²SCAN single point with band energies, 2 runs (10 atoms, 48 k-points): 11 s (bands at 8 k-points) and 24 s (bands at 66 k-points) on 4 vCPUs (AMD EPYC).", "Our DFT code, HSE06 single point (10 atoms, 80 k-points): 48 s on 16 vCPUs (AMD EPYC).", "Our DFT code, r²SCAN single point with band energies (10 atoms, 80 k-points, bands at 4 k-points): 19 s on 4 vCPUs (Intel Xeon).", "Our DFT code, r²SCAN DFPT Γ-point phonons, permittivity and Born charges with their ground state (10 atoms, 120 k-points, 540-point k-mesh for the density and further k-points of its own for the field's response): 68 s on 16 vCPUs (AMD EPYC).", "pydefect, finite-size charge corrections, 11 runs: 1 to 3 s each on 4 vCPUs, summing to 22 s.", "Its runs, timed or not, include those on the perfect crystal, and any on an element, but not those behind its hull of competing phases."]}}